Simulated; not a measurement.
{"formula": "NH4AlBP2O8(OH)", "space_group": "P2_1/c", "property": "electric field gradients and quadrupole couplings", "method": {"name": "r²SCAN", "program": "dft", "known_error": "In our tests on 74 crystals, 83 quadrupole couplings of various elements lay typically 10% from the measured ones, and within 25% four times in five, though small ones can be far off."}, "notes": ["The gradients are for atoms at rest. Vzz is the tensor's principal value of largest size. A coupling is the size of eQVzz/h, for the isotope's tabulated quadrupole moment Q (Stone, IAEA, INDC(NDS)-0833, 2021). A site's number counts its element's sites in the structure's order.", "Our tests had no ²H, and no ¹⁴N in a molecule. Where water or a CH₃, NH₃ or NH₄ group turns, a measured coupling is an average, and can be far smaller.", "The remaining notes are on the crystal's structure and ground state.", "The gap in r²SCAN is typically 20 to 30% too narrow, by our tests."], "caution": "Some of these results are doubtful; see the notes after them.", "values": {"sites": {"N": {"Vzz_1e21_V_per_m2": -0.92, "asymmetry": 0.48, "isotope": "14N", "quadrupole_coupling_size_MHz": 0.454, "highest_NQR_line_MHz": 0.395}, "H1": {"Vzz_1e21_V_per_m2": 3.05, "asymmetry": 0.02, "isotope": "2H", "quadrupole_coupling_size_MHz": 0.21, "highest_NQR_line_MHz": 0.159}, "H2": {"Vzz_1e21_V_per_m2": 2.5, "asymmetry": 0.01, "isotope": "2H", "quadrupole_coupling_size_MHz": 0.173, "highest_NQR_line_MHz": 0.13}, "H3": {"Vzz_1e21_V_per_m2": 2.99, "asymmetry": 0.01, "isotope": "2H", "quadrupole_coupling_size_MHz": 0.206, "highest_NQR_line_MHz": 0.155}, "H4": {"Vzz_1e21_V_per_m2": 3.12, "asymmetry": 0.02, "isotope": "2H", "quadrupole_coupling_size_MHz": 0.216, "highest_NQR_line_MHz": 0.163}, "H5": {"Vzz_1e21_V_per_m2": 4.32, "asymmetry": 0.08, "isotope": "2H", "quadrupole_coupling_size_MHz": 0.299, "highest_NQR_line_MHz": 0.23}, "Al": {"Vzz_1e21_V_per_m2": -0.68, "asymmetry": 0.34, "Vzz_axis": "towards a neighbouring O", "isotope": "27Al", "quadrupole_coupling_size_MHz": 2.4, "highest_NQR_line_MHz": 0.704}, "B": {"Vzz_1e21_V_per_m2": -0.25, "asymmetry": 0.13, "isotope": "11B", "quadrupole_coupling_size_MHz": 0.247, "highest_NQR_line_MHz": 0.124}, "P1": {"Vzz_1e21_V_per_m2": 2.39, "asymmetry": 0.28}, "P2": {"Vzz_1e21_V_per_m2": -3.3, "asymmetry": 0.52}, "O1": {"Vzz_1e21_V_per_m2": 9.61, "asymmetry": 0.31, "isotope": "17O", "quadrupole_coupling_size_MHz": 5.95, "highest_NQR_line_MHz": 1.75}, "O2": {"Vzz_1e21_V_per_m2": 9.65, "asymmetry": 0.36, "isotope": "17O", "quadrupole_coupling_size_MHz": 5.97, "highest_NQR_line_MHz": 1.75}, "O3": {"Vzz_1e21_V_per_m2": 10.2, "asymmetry": 0.2, "isotope": "17O", "quadrupole_coupling_size_MHz": 6.3, "highest_NQR_line_MHz": 1.88}, "O4": {"Vzz_1e21_V_per_m2": 11.0, "asymmetry": 0.67, "isotope": "17O", "quadrupole_coupling_size_MHz": 6.83, "highest_NQR_line_MHz": 1.91}, "O5": {"Vzz_1e21_V_per_m2": 13.1, "asymmetry": 0.98, "isotope": "17O", "quadrupole_coupling_size_MHz": 8.09, "highest_NQR_line_MHz": 2.15}, "O6": {"Vzz_1e21_V_per_m2": 9.69, "asymmetry": 0.34, "isotope": "17O", "quadrupole_coupling_size_MHz": 6.0, "highest_NQR_line_MHz": 1.76}, "O7": {"Vzz_1e21_V_per_m2": 9.49, "asymmetry": 0.32, "isotope": "17O", "quadrupole_coupling_size_MHz": 5.87, "highest_NQR_line_MHz": 1.73}, "O8": {"Vzz_1e21_V_per_m2": 12.1, "asymmetry": 0.4, "isotope": "17O", "quadrupole_coupling_size_MHz": 7.47, "highest_NQR_line_MHz": 2.18}, "O9": {"Vzz_1e21_V_per_m2": 11.8, "asymmetry": 0.42, "isotope": "17O", "quadrupole_coupling_size_MHz": 7.31, "highest_NQR_line_MHz": 2.12}}}, "structure": {"cell": {"a": 9.318, "b": 8.312, "c": 9.464, "beta": 104.37}, "sites": [["N", "4e", 0.177, 0.0976, 0.0666], ["H", "4e", 0.1034, 0.1847, 0.0179], ["H", "4e", 0.1437, 0.0514, 0.1553], ["H", "4e", 0.1829, 0.0064, -0.0048], ["H", "4e", 0.2792, 0.148, 0.1061], ["H", "4e", 0.3863, 0.0711, 0.4967], ["Al", "4e", 0.2052, 0.6536, 0.9336], ["B", "4e", 0.3329, 0.0572, 0.6963], ["P", "4e", 0.0729, 0.5621, 0.204], ["P", "4e", 0.4139, 0.7391, 0.7261], ["O", "4e", 0.0779, 0.5138, 0.8053], ["O", "4e", 0.0805, 0.6553, 0.067], ["O", "4e", 0.1106, 0.6651, 0.3419], ["O", "4e", 0.1887, 0.079, 0.7273], ["O", "4e", 0.3048, 0.0378, 0.5356], ["O", "4e", 0.344, 0.6313, 0.8195], ["O", "4e", 0.3446, 0.7192, 0.565], ["O", "4e", 0.4121, 0.5818, 0.2732], ["O", "4e", 0.4163, 0.2041, 0.7411]], "relaxed_in": "r²SCAN", "starting_structure": "a measured one from the Crystallography Open Database"}, "ground_state": {"method": "r²SCAN", "program": "dft", "energy_above_hull_meV_per_atom": 0, "magnetic_order": "none"}, "notes_on_the_results": {"notes": ["By Löwdin's projections, Al's p orbital along the axis of Vzz holds 0.42 electrons, and the two across it 0.41 each on average. These counts move charge from anions to cations, so they compare only between sites with like neighbours, and to about 0.03 electron. In our tests an imbalance of under 0.2 electron followed the gradient poorly.", "Where the asymmetry is near 1, Vzz's sign and axis say little."]}, "run_times": {"this_property": ["r²SCAN single point with electric field gradients (76 atoms, 60 k-points): 23 s on 16 vCPUs (AMD EPYC).", "r²SCAN single point (76 atoms, 60 k-points): 49 s on 16 vCPUs (AMD EPYC).", "Together these used 19 vCPU-minutes."]}}